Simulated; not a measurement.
{"formula": "CuNi3Se6", "space_group": "R3", "property": "Bader charges", "method": {"name": "r²SCAN, with Bader's analysis of the density", "program": "our DFT code", "known_error": "In our tests on over 100 crystals, our DFT code's and VASP's mean charges of an element differed by 0.01 e in the median, and by about 0.3 e at most, in perchlorates, where our DFT code's match a calculation with all the electrons."}, "notes": ["A Bader charge is not an oxidation state: in a salt it's usually smaller, and in an alloy it also counts how the atoms share the space.", "Our own script averages the atoms' charges, and gives any maximum of the density on a bond between two like atoms of a non-metal or metalloid to those atoms.", "Electrons between the atoms, as in an electride, count as an atom's unless the density has a maximum there."], "structure": {"cell": {"a": 6.162, "c": 16.13}, "sites": [["Cu", "3a", 0, 0, 0], ["Ni", "3a", 0, 0, 0.1974], ["Ni", "3a", 0, 0, 0.5077], ["Ni", "3a", 0, 0, 0.7017], ["Se", "9b", 0.0028, 0.6895, 0.1036], ["Se", "9b", 0.0385, 0.3595, 0.2682]], "relaxed_in": "r²SCAN", "starting_structure": "a calculated one from the Alexandria database"}, "values": {"mean_charges_e": {"Cu": 0.53, "Ni": 0.49, "Se": -0.34}, "mean_basin_volumes_Å3": {"Cu": 11.6, "Ni": 10.8, "Se": 22.1}}, "ground_state": {"method": "r²SCAN", "program": "our DFT code", "energy_above_hull_meV_per_atom": 92, "magnetic_order": "none"}, "run_times": {"this_property": ["Our DFT code, r²SCAN single point with Bader charges (10 atoms, 8×8×8 k-mesh): 17 s on 16 vCPUs (AMD EPYC)."]}}